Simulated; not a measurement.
{"formula": "IrPtCuGa", "space_group": "F-43m", "property": "relaxed structure and formation energy", "method": {"name": "r²SCAN", "program": "our DFT code", "known_error": "On alloys and other crystals with few anions or none in our tests, it missed measured formation enthalpies by 0.05 eV per atom and volumes by 1.5% on average. Its competing phases and elements may have used any of our builds. Put on one zero, their energies agreed within 0.13 meV per atom in nine of ten, but about one magnetic run in fifty ended in another state."}, "notes": ["A learned potential took the relaxation's first steps, and DFT finished it. No distortion of lower symmetry was looked for, except any that an order of spins or orbitals brings, so the crystal may be unstable against one.", "The values with spin–orbit coupling rest on a further run, with no atom moved. All the others leave it out. In our tests on six compounds, our DFT code and VASP differed by 0.01 eV per atom on average in the coupling's effect on the formation energy.", "The hull is built from a list of measured and predicted phases of these elements, in the same method. Most of those were relaxed by a learned potential and then loosely by DFT, which in a few left the potential's cell as it was.", "In our tests the cohesive energies of 22 transition metals missed by 0.4 eV per atom on average, and a compound carries its elements' errors in proportion.", "The states at the Fermi level are averaged over about 0.1 eV.", "The formation energy is relative to fcc Ir, fcc Pt, fcc Cu and α-Ga.", "Our list of phases has no other structure of this formula, so none was compared."], "values": {"formation_energy_eV_per_atom": -0.331, "energy_above_hull_meV_per_atom": 53, "cohesive_energy_eV_per_atom": 5.22, "band_gap_eV": 0.0, "states_at_fermi_level_per_eV_per_atom": 0.33, "unenhanced_sommerfeld_coefficient_mJ_per_K2_per_mol_of_atoms": 0.77, "density_g_per_cm3": 15.93, "volume_Å3_per_atom": 13.57, "magnetic_order": "none", "formation_energy_with_spin_orbit_eV_per_atom": -0.309, "band_gap_with_spin_orbit_eV": 0.0, "states_at_fermi_level_with_spin_orbit_per_eV_per_atom": 0.34, "dimensions_of_bonding": 3, "is_polar": false, "nearest_neighbours_Å": {"Ir–Cu": 2.6, "Ir–Ga": 2.6, "Pt–Cu": 2.6}, "neighbours": {"Ir": "4 Cu at 2.60 Å, 4 Ga at 2.60 Å and 6 Pt at 3.01 Å", "Pt": "4 Cu at 2.60 Å, 4 Ga at 2.60 Å and 6 Ir at 3.01 Å", "Cu": "4 Ir at 2.60 Å, 4 Pt at 2.60 Å and 6 Ga at 3.01 Å", "Ga": "4 Ir at 2.60 Å, 4 Pt at 2.60 Å and 6 Cu at 3.01 Å"}, "lowest_mixture_of_other_formulas": [{"formula": "Pt2CuGa", "space_group": "I4/mmm", "share_of_atoms": 0.4, "formation_energy_eV_per_atom": -0.521, "structure_is_from": "OQMD"}, {"formula": "Ir6CuGa5", "space_group": "Cmmm", "share_of_atoms": 0.3, "formation_energy_eV_per_atom": -0.396, "structure_is_by_analogy": true}, {"formula": "Pt2Cu5Ga", "space_group": "Pbam", "share_of_atoms": 0.2, "formation_energy_eV_per_atom": -0.285, "structure_is_from": "Alexandria"}, {"formula": "Ir", "share_of_atoms": 0.1}], "energy_above_that_mixture_meV_per_atom": 53}, "structure": {"cell": {"a": 6.01}, "sites": [["Ir", "4a", 0, 0, 0], ["Pt", "4b", 0.5, 0.5, 0.5], ["Cu", "4c", 0.25, 0.25, 0.25], ["Ga", "4d", 0.75, 0.75, 0.75]], "relaxed_in": "r²SCAN", "before_relaxation": {"source": "a calculated one from the Alexandria database", "space_group": "F-43m", "cell": {"a": 6.076}, "sites": [["Ir", "4a", 0, 0, 0], ["Pt", "4b", 0.5, 0.5, 0.5], ["Cu", "4c", 0.25, 0.25, 0.25], ["Ga", "4d", 0.75, 0.75, 0.75]]}}, "notes_on_the_results": {"notes": ["No lower state came from starting with parallel spins."]}, "run_times": {"relaxation_and_ground_state": ["The learned potential PET-MAD, first guess at the structure, which DFT may not use (4 atoms): 11 s on 4 vCPUs (AMD EPYC).", "Our DFT code, r²SCAN single point, 4 runs (4 atoms): from 5 s (9×9×9 k-mesh, spin-polarised, light settings) to 7 s (9×9×9 k-mesh, light settings) on 4 vCPUs (AMD EPYC), summing to 25 s.", "Our DFT code, r²SCAN relaxation, 2 runs (4 atoms): 8 s (9×9×9 k-mesh, 5 steps) and 19 s (16×16×16 k-mesh, 2 steps) on 4 vCPUs (AMD EPYC).", "Our DFT code, r²SCAN single point with band energies (4 atoms, 9×9×9 k-mesh, bands at 145 k-points): 13 s on 4 vCPUs (AMD EPYC).", "Our DFT code, r²SCAN single point with density of states (4 atoms, 14×14×14 k-mesh): 14 s on 4 vCPUs (AMD EPYC).", "Our DFT code, r²SCAN+SOC single point with density of states (4 atoms, 14×14×14 k-mesh): 12 s on 16 vCPUs (AMD EPYC).", "Together these used 9.2 vCPU-minutes."]}}